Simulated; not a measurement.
{"formula": "BaSrMgAsP", "space_group": "Cmc2_1", "property": "Seebeck coefficient against doping and temperature", "of": {"carriers": "holes"}, "method": {"name": "Boltzmann equation at a constant relaxation time, on r²SCAN's bands with spin–orbit coupling and without rVV10", "program": "The DFT code and BoltzTraP2 26.3.1", "known_error": "In our only tests with gaps over 1 eV in r²SCAN, on three oxides and TiCoSb, whose gaps reach 2.2 eV, it fell short of all 14 measured coefficients, typically by a third. Our checks add no k-points between the lines that a note describes, so a value can occasionally be off by several times what they show, above all where many bands cross near an edge, as in a supercell."}, "notes": ["Each mass is that of one parabolic band with as many holes and the same conductivity or Seebeck coefficient.", "The values without an axis are for grains of all orientations side by side.", "While one sign of carrier conducts, the coefficient depends on how the relaxation time changes with energy, and not on its length. The second set of values has scattering in proportion to the density of states, which in doped crystals missed measurements by more, nearly always falling short, and sometimes had the wrong sign.", "The highest power factor is sought among the dopings of 10¹⁷ to 10²¹ per cm³ that give the coefficient the carriers' own sign, and leave the Fermi level within 0.5 eV of the gap.", "Doping only moves the Fermi level in the static crystal's bands, which is crude at 10²¹ per cm³. Phonon drag and polarons are left out, and whether the crystal can be so doped or so heated isn't calculated.", "The remaining notes are on the crystal's structure and ground state.", "The gap in r²SCAN+rVV10 is typically 20 to 30% too narrow, by our tests."], "values": {"net_doping_per_cm3": [1e+18, 1e+19, 1e+20, 1e+21], "seebeck_coefficient_microvolt_per_K": {"300 K": [474, 283, 136, 42], "600 K": [602, 405, 222, 83], "900 K": [664, 471, 280, 116]}, "seebeck_coefficient_with_scattering_by_density_of_states_microvolt_per_K": {"300 K": [392, 200, 58, 7], "600 K": [505, 309, 134, 24], "900 K": [561, 378, 191, 47]}, "seebeck_coefficient_by_axis_microvolt_per_K": {"a": {"300 K": [470, 278, 128, 44], "600 K": [596, 400, 218, 88], "900 K": [662, 471, 280, 124]}, "b": {"300 K": [462, 270, 120, 45], "600 K": [588, 392, 212, 99], "900 K": [665, 472, 283, 136]}, "c": {"300 K": [490, 302, 156, 38], "600 K": [617, 420, 233, 69], "900 K": [667, 472, 277, 95]}}, "conductivity_over_relaxation_time_1e18_per_ohm_m_s": {"300 K": [0.039, 0.38, 3.3, 23], "600 K": [0.031, 0.31, 2.9, 21], "900 K": [0.026, 0.26, 2.5, 19]}, "conductivity_over_relaxation_time_by_axis_1e18_per_ohm_m_s": {"a": {"300 K": [0.065, 0.64, 5.3, 35], "600 K": [0.05, 0.49, 4.5, 33], "900 K": [0.041, 0.4, 3.9, 30]}, "b": {"300 K": [0.02, 0.19, 1.5, 8.5], "600 K": [0.014, 0.14, 1.2, 8.6], "900 K": [0.011, 0.11, 1.0, 8.3]}, "c": {"300 K": [0.032, 0.32, 3.2, 26], "600 K": [0.03, 0.3, 3.0, 23], "900 K": [0.026, 0.26, 2.5, 19]}}, "undoped_seebeck_coefficient_microvolt_per_K": {"600 K": -389, "900 K": -300}, "undoped_seebeck_coefficient_with_scattering_by_density_of_states_microvolt_per_K": {"600 K": -799, "900 K": -591}, "undoped_seebeck_coefficient_by_axis_microvolt_per_K": {"a": {"600 K": -529, "900 K": -403}, "b": {"600 K": -339, "900 K": -250}, "c": {"600 K": -20, "900 K": -35}}, "undoped_conductivity_over_relaxation_time_1e18_per_ohm_m_s": {"600 K": 2.8e-05, "900 K": 0.0029}, "undoped_conductivity_over_relaxation_time_by_axis_1e18_per_ohm_m_s": {"a": {"600 K": 5.4e-05, "900 K": 0.0056}, "b": {"600 K": 1.2e-05, "900 K": 0.0012}, "c": {"600 K": 1.9e-05, "900 K": 0.002}}, "undoped_carriers_of_each_sign_per_cm3": {"600 K": 290000000000000.0, "900 K": 3.4e+16}, "fermi_level_below_the_valence_band_top_eV": {"300 K": [-0.07, -0.01, 0.08, 0.26], "600 K": [-0.22, -0.1, 0.03, 0.24], "900 K": [-0.4, -0.22, -0.03, 0.21]}, "conductivity_mass_in_electron_masses": {"300 K": [0.72, 0.74, 0.85, 1.2], "600 K": [0.9, 0.91, 0.97, 1.3], "900 K": [1.1, 1.1, 1.1, 1.5]}, "seebeck_mass_in_electron_masses": {"300 K": [0.86, 0.89, 1.1, 1.4], "600 K": [1.2, 1.2, 1.3, 1.4], "900 K": [1.3, 1.3, 1.3, 1.4]}, "highest_power_factor_over_relaxation_time_1e10_W_per_m_K2_s": {"300 K": 6.6, "600 K": 18, "900 K": 28}, "doping_at_that_power_factor_per_cm3": {"300 K": 2e+20, "600 K": 3e+20, "900 K": 5e+20}, "seebeck_coefficient_at_that_power_factor_microvolt_per_K": {"300 K": 105, "600 K": 140, "900 K": 155}, "gap_of_these_bands_eV": 1.23}, "structure": {"cell": {"a": 4.463, "b": 17.176, "c": 7.645}, "sites": [["Ba", "4a", 0, 0.2064, 0], ["Sr", "4a", 0, 0.0351, 0.3307], ["Mg", "4a", 0, 0.4073, 0.1768], ["As", "4a", 0, 0.442, 0.5344], ["P", "4a", 0, 0.1624, 0.5974]], "relaxed_in": "r²SCAN+rVV10", "starting_structure": "a calculated one from the Open Quantum Materials Database"}, "ground_state": {"method": "r²SCAN+rVV10", "program": "dft", "energy_above_hull_meV_per_atom": 0, "magnetic_order": "none"}, "notes_on_the_results": {"notes": ["The bands have a gap of 1.23 eV, against a gap of 1.28 eV without spin–orbit coupling.", "Within 0.3 eV of their top, the valence bands have maxima at Γ (one valley) and at Γ (one valley, 0.11 eV lower).", "The sums count the calculated bands' states within 1.2 eV of the band edges, with BoltzTraP2's limit on the Fermi function's argument (fd._FD_XMAX) set to 60. For the second set, our script finds the mean squared velocity at each energy in bins of 0.005 meV, on up to eight randomly shifted k-meshes.", "BoltzTraP2 interpolated the bands from 309 k-points that symmetry leaves distinct, and misses further points near the edges by about 2 meV. The crystal's lattice planes lie up to 8.6 Å apart, so each k-point near a band edge was put on a line of 16 across the zone, at right angles to those planes. As a check, the sums were repeated with lines of half as many, and with a Fourier series that is smoother from one line to the next, each time with other random shifts. That changes the given tables of Seebeck coefficients and conductivities by 1% or less, with a coefficient's size taken as at least 86 μV/K and at most 500.", "At 900 K and light doping, the undoped crystal's own electrons and holes shrink the second set's values. Those values then hang on the gap.", "The undoped values hang on the gap, and the coefficient above all on the assumption that electrons and holes have the same relaxation time. At 600 and 900 K they hold only for a perfect crystal, since a real one's defects can outnumber so few carriers. At 300 K so few carriers cross the gap that they aren't given."]}, "run_times": {"this_property": ["r²SCAN single point, 2 runs (10 atoms): 9 s (45 k-points) and 21 s (160 k-points) on 4 vCPUs (AMD EPYC).", "r²SCAN single point with band energies, 2 runs (10 atoms, 45 k-points): 13 s (bands at 8 k-points) and 21 s (bands at 62 k-points) on 4 vCPUs (AMD EPYC).", "r²SCAN+SOC single point with band energies, 3 runs (10 atoms, 45 k-points): from 39 s (bands at 37 k-points) to 2.0 min (bands at 80 k-points) on 16 vCPUs (Intel Xeon), summing to 3.8 min.", "r²SCAN+SOC single point with band energies (10 atoms, 45 k-points, bands at 142 k-points): 2.1 min on 16 vCPUs (Intel Xeon).", "BoltzTraP2, band interpolation and Boltzmann transport, 3 runs (10 atoms, 20 bands): from 15 s (309 irreducible k-points) to 22 s (226 irreducible k-points) on 4 vCPUs (AMD EPYC), summing to 52 s.", "BoltzTraP2, band interpolation and search for valleys (10 atoms, 20 bands, 173 irreducible k-points): 2 s on 4 vCPUs (AMD EPYC).", "Together these used 1.7 vCPU-hours."]}}